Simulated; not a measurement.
{"formula": "Bi4Cu3V2O14", "space_group": "P-1", "property": "lattice thermal conductivity", "of": {"temperature_K": 300}, "method": {"name": "harmonic phonons by finite displacements in r²SCAN", "program": "Our DFT code for the forces and phonopy 4.13 for the interpolation, with our own scripts for the force constants and sums", "known_error": "In our tests of r²SCAN, 11 of 136 crystals with a measured structure had an imaginary mode, and in 7 crystals whose lowest mode was at 20i to 73i cm⁻¹, VASP's lay within 9 cm⁻¹ of it."}, "notes": ["Wavevectors q are in the reciprocal axes of the conventional cell.", "The vibrations are calculated without spin–orbit coupling, which can shift them with such heavy atoms.", "The remaining notes are on the crystal's structure and ground state.", "r²SCAN can choose the wrong magnetic order, or give one to a crystal that really has none."], "caution": "Some of these results are doubtful; see the notes after them.", "values": {"conductivity_W_per_m_K": null}, "structure": {"cell": {"a": 5.307, "b": 7.96, "c": 8.068, "alpha": 74.55, "beta": 89.72, "gamma": 70.67}, "sites": [["Bi", "2i", 0.1118, 0.7945, 0.6987], ["Bi", "2i", 0.4333, 0.1543, 0.639], ["Cu", "1a", 0, 0, 0], ["Cu", "2i", 0.3605, 0.2225, 0.0202], ["V", "2i", 0.255, 0.5722, 0.2487], ["O", "2i", 0.0082, 0.3431, 0.9035], ["O", "2i", 0.194, 0.6847, 0.4058], ["O", "2i", 0.2201, 0.0463, 0.1661], ["O", "2i", 0.2474, 0.9989, 0.5045], ["O", "2i", 0.2922, 0.9251, 0.8581], ["O", "2i", 0.3374, 0.3346, 0.3334], ["O", "2i", 0.4715, 0.3904, 0.8456]], "relaxed_in": "r²SCAN", "starting_structure": "a measured one from the Crystallography Open Database"}, "ground_state": {"method": "r²SCAN", "program": "our DFT code", "energy_above_hull_meV_per_atom": 0, "magnetic_order": "antiferromagnetic"}, "notes_on_the_results": {"notes": ["No conductivity was calculated, since the Boltzmann equation needs every phonon to be real.", "There are imaginary modes at 4 of the 8 wavevectors that were calculated. The lowest calculated mode is 28i cm⁻¹ at q = (0, 1/2, 1/2). It has 73% of its kinetic energy on O and 25% on Bi. O moves furthest. So the crystal would distort at 0 K, unless zero-point motion prevents it. Heat can make such a structure stable, which harmonic phonons can't show.", "The remaining notes are on the crystal's structure and ground state.", "Without a U, the gap in r²SCAN of a compound with moments on an open d shell can be several times too narrow."]}, "run_times": {"this_property": ["Our DFT code, r²SCAN single point, 325 runs (spin-polarised): from 81 s (46 atoms, 48 k-points) to 11 min (92 atoms, 24 k-points) on 16 vCPUs (Intel Xeon), summing to 24 h.", "Our DFT code, PBEsol+U single point, 3 runs (46 atoms, spin-polarised): from 16 s (18 k-points) to 54 s (75 k-points) on 16 vCPUs (AMD EPYC), summing to 90 s.", "Our DFT code, PBEsol+U search for the lowest filling of the orbitals (46 atoms, 6 k-points, spin-polarised, light settings): 82 s on 4 vCPUs (AMD EPYC).", "Our DFT code, PBEsol+U relaxation (46 atoms, 18 k-points, spin-polarised, 10 steps): 56 s on 16 vCPUs (AMD EPYC).", "Our DFT code, PBEsol+U single point with band energies, 3 runs (46 atoms, 75 k-points, spin-polarised): from 67 s (bands at 15 k-points) to 2.1 min (bands at 94 k-points) on 16 vCPUs (AMD EPYC), summing to 5.2 min.", "Our DFT code, PBEsol+U DFPT permittivity and Born charges with their ground state (46 atoms, 24 k-points, further k-points of its own for the field's response, spin-polarised): 4.6 min on 16 vCPUs (Intel Xeon).", "phonopy, phonon spectrum and thermal properties from given force constants (23 atoms): 12 s on 4 vCPUs (AMD EPYC).", "phonopy, phonon density of states from given force constants (23 atoms): 11 s on 4 vCPUs (Intel Xeon).", "Together these used 386 vCPU-hours."]}}